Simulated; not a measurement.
{"material": "amorphous Si₇₇Y₂₃ oxide", "family": "silicate glasses and oxynitrides", "design": {"base": "Si", "second": "Y", "second_percent": 23, "third": null, "third_percent": 0, "fourth": null, "fourth_percent": 0, "nitrogen": 0}, "nominal_atomic_percent": {"O": 65.34, "Si": 26.69, "Y": 7.97}, "method": "One cell of this glass, which learned potentials quenched from the melt and DFT then relaxed. One cell's values scatter about the glass's. Springs kept the hot anions from pairing. So fast a quench leaves more disorder than a real glass has, and the composition may really crystallise or unmix. VASP then calculated the cells in r²SCAN+rVV10 at one k-point, without spin. A cell counts as relaxed if no force is over 0.15 eV/Å. A learned potential proposes how the ions follow a strain or a field, and directions in which it slides are pinned. That can leave one cell's modulus a fifth too high. The moduli are Voigt's averages, an upper bound. Neighbours are counted within 1.32 times the cation's usual distance to its three nearest anions, and their means are over the cations. The mean bond length averages each kind of bond's median. The formation energy is from the elements' crystals and molecules, whose runs had their own cutoff and k-meshes, with no correction. The electrons' responses are plain r²SCAN's. The spectrum is of independent electrons on a finer mesh, with the empty bands raised by HSE06's shift. Tauc's line is fitted where α is 30,000 to 200,000 per cm, and no gap is given where it ends well below the cells' lowest transitions. The index is at 633 nm, from ε∞ in a finite field, with that spectrum's dispersion.", "check_against_measurements": {"summary": "Against measurements on dense films and bulk glasses of oxides and oxynitrides, this method's mean error, and its root-mean-square error in a change, were: density 1% low and 5% (45 cases); Young's modulus 18% low and 21% (29 cases); index 1% high and 3% (34 cases); dielectric constant κ 3% low and 37% (76 cases); Tauc gap 13% low and 23% (31 cases, and 1 with no value). Over amorphous materials of all sorts, they were 1% high and 2% for 50 bond lengths, and 1% high and 13% for 53 coordination numbers. No formation energy or thermal conductivity was compared.", "properties": {"density": {"bar": "met", "least_change_taken_as_resolved": "12%"}, "Young's modulus": {"bar": "missed, with an error in a change of 21% (23% among films), against a bar of 11% and 64% for predicting no change", "least_change_taken_as_resolved": "26%"}, "refractive index": {"bar": "missed, with an error in a change of 4.1% among films, against a bar of 3.5% and 19% for predicting no change", "least_change_taken_as_resolved": "7%"}, "dielectric constant κ": {"bar": "missed, with an error in a change of 37% (45% among films), against a bar of 15% and 90% for predicting no change", "least_change_taken_as_resolved": "45%"}, "Tauc gap": {"bar": "missed, with an error in a change of 23%, against a bar of 9% and 39% for predicting no change", "least_change_taken_as_resolved": "26%"}, "mean bond length": {"bar": "missed, with an error in a change of 2.7% among films, against a bar of 2% and 22% for predicting no change", "least_change_taken_as_resolved": "4%"}, "mean coordination number": {"bar": "missed, with an error in a change of 13% (15% among films), against a bar of 10% and 69% for predicting no change", "least_change_taken_as_resolved": "17%"}}}, "atoms_in_the_cell": {"O": 66, "Si": 27, "Y": 8}, "density_g_per_cm3": 2.942, "youngs_modulus_gpa": 75.884, "mean_coordination": 4.514, "mean_bond_length_angstrom": 1.839, "formation_energy_ev_per_atom": -3.149, "static_dielectric_constant": 6.448, "refractive_index": 1.592, "tauc_gap_ev": 6.732, "bulk_modulus_gpa": 52.332, "shear_modulus_gpa": 30.153, "electronic_dielectric_constant": 2.498, "hse06_gap_between_levels_at_gamma_ev": 5.632, "failures": [], "structure_from_the_learned_potential": {"cubic_cell_side_angstrom": 11.273, "positions_angstrom": {"O": [[9.585, 9.398, 9.976], [8.284, 10.317, 4.718], [0.788, 5.327, 10.831], [8.778, 2.048, 5.21], [9.706, 5.321, 0.988], [10.065, 0.0, 2.634], [10.623, 11.266, 0.043], [6.262, 2.568, 4.309], [8.947, 6.243, 3.348], [0.505, 8.766, 3.65], [1.808, 10.026, 7.987], [5.825, 10.104, 3.439], [6.79, 4.926, 2.58], [5.512, 3.838, 0.738], [4.18, 8.08, 7.471], [6.093, 0.221, 5.656], [6.723, 2.612, 6.812], [7.794, 4.525, 5.04], [4.26, 6.037, 9.135], [8.452, 7.526, 8.352], [10.881, 2.246, 1.493], [2.918, 10.928, 10.218], [9.584, 4.533, 9.948], [3.765, 1.833, 0.205], [5.418, 3.134, 9.654], [2.182, 7.789, 1.757], [7.289, 9.962, 11.108], [7.278, 0.288, 8.014], [1.338, 0.238, 1.821], [3.052, 8.316, 9.737], [7.841, 7.532, 10.9], [4.344, 3.803, 3.151], [7.088, 5.143, 8.906], [3.153, 4.236, 10.812], [2.003, 1.139, 6.993], [10.436, 4.152, 3.264], [4.66, 1.162, 7.532], [6.298, 8.912, 5.761], [0.999, 10.584, 5.447], [5.46, 0.273, 10.428], [4.372, 7.181, 5.183], [3.252, 3.313, 7.837], [2.624, 5.962, 7.022], [10.888, 8.764, 1.15], [4.966, 4.407, 5.648], [10.784, 0.145, 7.383], [4.433, 1.135, 3.148], [4.318, 5.991, 1.93], [0.85, 9.335, 10.273], [6.662, 6.867, 4.232], [2.939, 9.797, 3.866], [9.017, 2.679, 8.542], [2.009, 8.145, 5.759], [6.573, 0.606, 1.557], [0.468, 1.91, 4.001], [9.146, 5.18, 7.401], [10.292, 6.999, 10.198], [3.608, 2.242, 5.315], [1.601, 3.743, 2.412], [4.268, 10.646, 1.301], [6.611, 6.458, 6.822], [7.911, 1.289, 10.68], [0.171, 4.009, 8.153], [5.674, 8.314, 9.683], [5.693, 8.22, 1.083], [0.187, 6.478, 2.41]], "Si": [[4.395, 3.233, 10.917], [11.063, 0.613, 1.562], [5.324, 0.061, 2.442], [6.849, 0.228, 11.269], [3.22, 7.278, 6.396], [6.533, 8.507, 11.062], [5.969, 7.365, 5.595], [0.647, 8.057, 2.201], [3.377, 1.981, 6.949], [5.25, 4.684, 2.139], [10.129, 5.54, 2.54], [6.728, 10.222, 4.886], [4.787, 3.214, 4.6], [7.48, 2.928, 5.321], [9.886, 4.041, 8.35], [2.206, 9.665, 9.522], [4.355, 7.629, 9.039], [7.868, 6.086, 7.853], [10.485, 5.537, 10.856], [1.664, 9.263, 4.671], [8.996, 7.867, 9.834], [0.24, 3.001, 2.822], [7.557, 5.582, 3.846], [6.223, 1.01, 7.063], [10.811, 9.674, 11.08], [1.048, 11.118, 7.057], [4.034, 0.266, 11.184]], "Y": [[9.958, 0.375, 4.698], [2.036, 4.863, 8.829], [2.233, 5.374, 1.261], [9.15, 0.527, 8.887], [5.196, 4.508, 7.761], [4.251, 8.228, 2.572], [7.509, 3.46, 10.307], [2.395, 0.791, 3.591]]}}, "structure_relaxed_by_dft": {"cubic_cell_side_angstrom": 11.255, "positions_angstrom": {"O": [[9.572, 9.38, 9.942], [8.28, 10.272, 4.735], [0.793, 5.31, 10.826], [8.76, 2.035, 5.206], [9.678, 5.311, 0.98], [10.025, 0.005, 2.616], [10.597, 0.003, 0.028], [6.247, 2.568, 4.299], [8.932, 6.255, 3.342], [0.5, 8.764, 3.643], [1.813, 9.998, 7.969], [5.823, 10.095, 3.443], [6.786, 4.915, 2.575], [5.507, 3.826, 0.741], [4.183, 8.071, 7.455], [6.093, 0.229, 5.648], [6.704, 2.61, 6.803], [7.784, 4.52, 5.03], [4.293, 6.028, 9.123], [8.444, 7.51, 8.317], [10.856, 2.254, 1.486], [2.912, 10.905, 10.203], [9.587, 4.512, 9.914], [3.757, 1.829, 0.203], [5.42, 3.117, 9.64], [2.178, 7.787, 1.757], [7.309, 9.95, 11.106], [7.251, 0.283, 8.022], [1.326, 0.236, 1.808], [3.048, 8.288, 9.721], [7.837, 7.511, 10.874], [4.329, 3.81, 3.141], [7.093, 5.13, 8.895], [3.154, 4.237, 10.796], [1.984, 1.142, 6.993], [10.408, 4.15, 3.261], [4.638, 1.151, 7.517], [6.269, 8.897, 5.762], [1.002, 10.57, 5.443], [5.457, 0.255, 10.423], [4.352, 7.161, 5.171], [3.249, 3.312, 7.833], [2.616, 5.958, 7.03], [10.859, 8.752, 1.145], [4.951, 4.403, 5.643], [10.762, 0.13, 7.381], [4.421, 1.149, 3.153], [4.323, 5.997, 1.919], [0.845, 9.321, 10.254], [6.641, 6.859, 4.223], [2.938, 9.79, 3.861], [9.01, 2.656, 8.512], [1.998, 8.134, 5.753], [6.56, 0.618, 1.564], [0.453, 1.9, 3.996], [9.136, 5.153, 7.369], [10.284, 6.978, 10.165], [3.585, 2.244, 5.308], [1.601, 3.732, 2.412], [4.255, 10.634, 1.319], [6.596, 6.436, 6.807], [7.906, 1.298, 10.67], [0.189, 3.99, 8.119], [5.679, 8.328, 9.663], [5.693, 8.221, 1.082], [0.186, 6.47, 2.402]], "Si": [[4.393, 3.227, 10.898], [11.03, 0.619, 1.547], [5.317, 0.071, 2.453], [6.851, 0.23, 0.006], [3.211, 7.268, 6.389], [6.54, 8.501, 11.045], [5.948, 7.349, 5.59], [0.639, 8.05, 2.194], [3.358, 1.982, 6.941], [5.247, 4.683, 2.13], [10.106, 5.538, 2.533], [6.717, 10.198, 4.89], [4.767, 3.213, 4.589], [7.466, 2.924, 5.314], [9.882, 4.013, 8.315], [2.203, 9.64, 9.507], [4.367, 7.622, 9.025], [7.863, 6.067, 7.827], [10.469, 5.52, 10.833], [1.66, 9.251, 4.666], [8.988, 7.849, 9.799], [0.232, 3.003, 2.822], [7.546, 5.582, 3.838], [6.206, 1.007, 7.063], [10.784, 9.662, 11.055], [1.043, 11.093, 7.051], [4.026, 0.259, 11.173]], "Y": [[9.937, 0.362, 4.685], [2.031, 4.857, 8.824], [2.237, 5.372, 1.272], [9.137, 0.509, 8.878], [5.201, 4.492, 7.759], [4.247, 8.233, 2.56], [7.51, 3.457, 10.296], [2.382, 0.8, 3.577]]}}, "run_times": ["melt and quench on the learned potential PET-MAD-S 1.6 (with VASP's single points, to correct its pressure), 6 runs (98 to 101 atoms): 4,347 to 7,989 s each on 4 vCPUs (AMD EPYC, Intel Xeon).", "r²SCAN+rVV10 relaxation in VASP, 6 runs (98 to 101 atoms): 223 to 886 s each on 16 vCPUs (AMD EPYC, Intel Xeon).", "r²SCAN response to a field in VASP, 4 runs (101 atoms): 926 to 1,948 s each on 16 vCPUs (AMD EPYC, Intel Xeon).", "r²SCAN+rVV10 force constants in VASP, 4 runs (101 atoms): 650 to 3,383 s each on 16 vCPUs (AMD EPYC).", "r²SCAN+rVV10 elastic constants in VASP, 6 runs (98 to 101 atoms): 940 to 1,371 s each on 16 vCPUs (AMD EPYC).", "HSE06 levels in VASP, 4 runs (101 atoms): 181 to 242 s each on 16 vCPUs (AMD EPYC).", "r²SCAN optical spectrum in VASP, 4 runs (101 atoms): 385 to 689 s each on 16 vCPUs (AMD EPYC, Intel Xeon)."]}